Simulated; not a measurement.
{"series": "Loss of iBu from Se(iBu)Z as a radical, in the gas", "what_changes": "the ligand Z, which stays", "about": "These values are gathered from the members' own records, and the series may have further members that aren't given here. A pair of members is compared in the methods that have both. The methods disagree on it if two put it in opposite orders, each by more than any stated margin, and it's otherwise too close to tell if one is within that margin. Signs are counted likewise. A percentage is null where the mean size is within the margin. Agreement between methods doesn't show that they're right.", "quantities": [{"quantity": "the reaction's enthalpy at 298 K, in kJ/mol", "methods_and_checks": ["Single points, in Gaussian bases, on PBE0-D3(BJ) structures, with shared vibrational and spin–orbit terms. CCSD(T) is in a triple-zeta basis, with MP2's correction to quadruple zeta. A member may never have been made. The check that follows covers only the members that are marked as within it. On 36 measured main-group bond enthalpies (nearly all to H, halogens or alkyls, and none of them to Ga or In), ωB97M-V is off by a mean of 10 kJ/mol (3.1%), and passes the marks that were set beforehand."], "members": [{"member": "SeH(iBu) (Z = H)", "note": "It's within the check.", "ωB97M-V": 259.9, "PBE0-D3(BJ)": 260.5, "r²SCAN-D4": 245.4, "ωB97M(2)": 270.8, "CCSD(T)": 265.7}, {"member": "SeMe(iBu) (Z = Me)", "note": "It's within the check.", "ωB97M-V": 255.4, "PBE0-D3(BJ)": 254.0, "r²SCAN-D4": 238.5, "ωB97M(2)": 266.7, "CCSD(T)": 262.4}, {"member": "Se(iBu)2 (Z = iBu, isobutyl)", "note": "It's within the check.", "ωB97M-V": 266.2, "PBE0-D3(BJ)": 263.9, "r²SCAN-D4": 248.2, "ωB97M(2)": 277.7, "CCSD(T)": 273.3}, {"member": "Se(iBu)Cl (Z = Cl)", "note": "It's within the check.", "ωB97M-V": 258.2, "PBE0-D3(BJ)": 255.9, "r²SCAN-D4": 240.1, "ωB97M(2)": 268.5, "CCSD(T)": 264.1}], "agreement": {"margin": 4.0, "all methods": {"on_each_member's_sign": {"agree": 4, "disagree": 0}, "on_each_pair's_order": {"agree": 2, "disagree": 0, "too_close_to_tell": 4}}, "PBE0-D3(BJ) against ωB97M-V": {"on_each_member's_sign": {"agree": 4, "disagree": 0}, "on_each_pair's_order": {"agree": 3, "disagree": 0, "too_close_to_tell": 3}, "mean_difference": -1.35, "mean_absolute_difference_as_percent_of_the_mean_size": 0.6, "mean_absolute_difference_in_changes_between_members_as_percent_of_their_mean_size": 28.2}, "r²SCAN-D4 against ωB97M-V": {"on_each_member's_sign": {"agree": 4, "disagree": 0}, "on_each_pair's_order": {"agree": 3, "disagree": 0, "too_close_to_tell": 3}, "mean_difference": -16.9, "mean_absolute_difference_as_percent_of_the_mean_size": 6.5, "mean_absolute_difference_in_changes_between_members_as_percent_of_their_mean_size": 34.9}, "ωB97M(2) against ωB97M-V": {"on_each_member's_sign": {"agree": 4, "disagree": 0}, "on_each_pair's_order": {"agree": 4, "disagree": 0, "too_close_to_tell": 2}, "mean_difference": 11.0, "mean_absolute_difference_as_percent_of_the_mean_size": 4.2, "mean_absolute_difference_in_changes_between_members_as_percent_of_their_mean_size": 11.7}, "CCSD(T) against ωB97M-V": {"on_each_member's_sign": {"agree": 4, "disagree": 0}, "on_each_pair's_order": {"agree": 3, "disagree": 0, "too_close_to_tell": 3}, "mean_difference": 6.45, "mean_absolute_difference_as_percent_of_the_mean_size": 2.5, "mean_absolute_difference_in_changes_between_members_as_percent_of_their_mean_size": 14.7}}}, {"quantity": "the length of the bond that breaks, in Å", "methods_and_checks": ["Relaxed in PBE0-D3(BJ), in the DFT code. On 33 measured gas-phase bond lengths, PBE0-D3(BJ) is off by a mean of 0.009 Å (0.5%), and passes the marks that were set beforehand."], "members": [{"member": "SeH(iBu) (Z = H)", "PBE0-D3(BJ)": 1.957}, {"member": "SeMe(iBu) (Z = Me)", "PBE0-D3(BJ)": 1.95}, {"member": "Se(iBu)2 (Z = iBu, isobutyl)", "PBE0-D3(BJ)": 1.951}, {"member": "Se(iBu)Cl (Z = Cl)", "PBE0-D3(BJ)": 1.943}]}]}